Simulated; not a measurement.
{"formula": "Mg8CuZn2", "space_group": "C2/m", "property": "plasma frequency and Fermi velocity", "method": {"name": "r²SCAN", "program": "The DFT code and BoltzTraP2 26.3.1", "known_error": "In our tests on 28 metals, its plasma frequencies missed the measured ones by 13% in the median and were mostly too high, most of all in the magnets Fe and FeSn, at 1.7 and 2.6 times the measured."}, "notes": ["BoltzTraP2 interpolated the bands from 6344 irreducible k-points. The sums over the Fermi surface are at 300 K, without spin–orbit coupling. The plasma frequency is Drude's, unscreened. All electrons are taken to have one mean free path λ, which isn't calculated. Correlations that make electrons heavier are left out."], "structure": {"cell": {"a": 15.39, "b": 4.598, "c": 6.538, "beta": 112.67}, "sites": [["Mg", "4i", 0.1008, 0, 0.4359], ["Mg", "4i", 0.162, 0, 0.9337], ["Mg", "4i", 0.3106, 0, 0.7351], ["Mg", "4i", 0.4797, 0, 0.22], ["Cu", "2a", 0, 0, 0], ["Zn", "4i", 0.3194, 0, 0.3212]], "relaxed_in": "r²SCAN", "starting_structure": "a calculated one from the Alexandria database"}, "values": {"plasma_frequency_eV": 6.33, "rms_fermi_velocity_1e5_m_per_s": 9.82, "resistivity_times_mean_free_path_1e-16_ohm_m2": 12.6, "lowest_plasma_frequency_eV": 6.12, "highest_plasma_frequency_eV": 6.48, "resistivity_times_mean_free_path_along_best_axis_1e-16_ohm_m2": 12.0, "resistivity_times_mean_free_path_along_worst_axis_1e-16_ohm_m2": 13.4}, "ground_state": {"method": "r²SCAN", "program": "dft", "energy_above_hull_meV_per_atom": 53, "magnetic_order": "none"}, "notes_on_the_results": {"notes": ["The plasma frequency is 6.48 eV along b, 6.37 at 18° from c and 6.12 at 18° from the normal to the bc plane, with a root mean square of 6.33. On their own k-mesh, these sums have 0.31 states per eV and atom at the Fermi level.", "The resistivity times λ is 12.0 × 10⁻¹⁶ Ω m² along b, 12.4 at 13° from c and 13.4 at 13° from the normal to the bc plane, with a harmonic mean of 12.6."]}, "run_times": {"this_property": ["r²SCAN single point with band energies, 13 runs (11 atoms, 243 k-points): from 9 s (bands at 102 k-points) to 41 s (bands at 1,586 k-points) on 16 vCPUs (AMD EPYC), summing to 4.6 min.", "BoltzTraP2, band interpolation and Boltzmann transport, 4 runs (11 atoms, 8 bands): from 10 s (102 irreducible k-points) to 40 s (2,071 irreducible k-points) on 4 vCPUs (AMD EPYC), summing to 83 s.", "BoltzTraP2, band interpolation and Boltzmann transport (11 atoms, 8 bands, 6,344 irreducible k-points): 2.5 min on 32 vCPUs (AMD EPYC).", "Together these used 2.6 vCPU-hours."]}}